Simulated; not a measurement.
{"film": "amorphous In–Ga oxide (In:Ga = 2:1)", "defect": "one added H", "method": "Plane-wave PAW DFT in VASP 6.6.1, with the potentials In_d, Ga_d_GW, Zn, O and H, at 450 eV, in a periodic amorphous cell of about 72 metal atoms, made self-consistent at the one k-point (¼, ¼, ¼). Each run begins with a rough one in PBEsol, which in a charged cell gives a BRMIX warning, as it starts from neutral atoms. Every run is a single point at a structure that r²SCAN relaxed in our DFT code, in a cell that a learned potential had quenched. A defect's structure is a minimum from a search about one site. It needn't be the lowest there, nor its charge the stable one. The cell has one defect for about 100 O, and a uniform background cancels any charge. Its O are matched to the perfect film's by the least movement, which also names any vacant site, and a distance from the defect is from the nearest of that site and its H. r²SCAN and LAK are meta-GGAs, and HSE06 is a screened hybrid. A quadrupole coupling, as NMR sees it, is C_Q = eQV_zz/h, where V_zz is the largest principal value in size of the electric field gradient at the nucleus, with the atoms at rest and no spin. η is that tensor's asymmetry, from 0 to 1, and near 1 the sign of C_Q means little. Q is 2.85783 for ²H, −25.58 for ¹⁷O, 772 for ¹¹⁵In, 107 for ⁷¹Ga and 122 for ⁶⁷Zn, in mb (Pyykkö, Mol. Phys. 116, 1328, 2018), the last good to 8%. The cores are frozen, so their polarisation is left out. The atoms described are any H, any hydroxyl's O, the nearest metal to any H on metal and, where electrons are trapped, the nearby metal or pair of metals whose spheres gain most s electrons in r²SCAN. Beside an H, those must also match the metals that hold the electrons in our DFT code. If that leaves no O or no metal, the most changed one is added, which is that within 4 Å whose 1s level the defect moves most, up or down. In, Ga and Zn count as bonded to O within 2.65, 2.35 and 2.5 Å, and to H within 2.45, 2.2 and 2.25, and H to O within 1.3.", "film's_making": "The film is modelled by 8 cubic, periodic and stoichiometric cells of 180 atoms, with no surface and no hydrogen of their own. A learned potential cooled each from a melt, at 10 K/ps from 1,900 to 700 K, at no pressure. r²SCAN relaxed the cells to zero pressure, though a cube keeps a shear stress of about 1 GPa, and aged them: it put a vacancy (neutral, and +2) or a proton at each O, or a hydride beside each metal atom, relaxed, undid that and relaxed again, and kept any form that was over 0.04 eV lower with no O–O or metal–metal bond. A wider search can still find lower ones. A sputtered or ALD film isn't made so, and its structure may differ.", "known_errors": "Against PySCF's r²SCAN with all electrons in 11 small molecules, the gradients at In, Ga and Zn were on average 10 to 12% too small with the usual potentials, and 2 to 4% with semicore ones, which free the next s and p shells. With either they were about 4% too small at O, and 3% too large at H. In four cells of amorphous InGaZnO₄, semicore potentials raised In's by 10%, Ga's by 9% and Zn's by 4%. No value here is corrected for that. In five defects' cells with the usual potentials, a cutoff of 600 eV or four k-points moved an element's in r²SCAN by under 1% on average. No larger cell was tried, and no second code has repeated a film.", "lab_check": "Against seven measured couplings of Zn, Ga and O in crystalline oxides and hydroxides, r²SCAN's median miss was 20%, which misses our bar of 15%, LAK's 20% and HSE06's 18%. r²SCAN's were 20 to 26% too small at three Ga, 43% at the one Zn, and up to 17% too large at three O. With semicore potentials, which we tried afterwards, its median miss was 18%. We found none at In or H, or in a film.", "series": "Quadrupole couplings: added H atoms in amorphous In–Ga oxide (In:Ga = 2:1)", "cell": {"name": "cell 7, site 161", "atoms_with_no_defect": "In48 Ga24 O108", "side_Å": 13.21, "film's_density_g/cm³": 6.44}, "charge": "+1", "hydrogen_is": "a hydroxyl", "atoms_within_4_Å_of_the_defect_or_described_below,_by_their_numbers_in_this_cell,_xyz_in_Å": "H 180: 0.00 0.00 0.00; O 167: -0.60 0.51 0.58; O 138: 0.43 -1.54 -1.19; In 3: -2.20 1.34 -0.56; In 26: 0.16 1.82 2.09; O 161: 0.45 -1.69 2.18; In 9: -0.08 -2.77 0.43; O 174: -0.53 2.37 -1.63; O 99: 2.46 1.12 -1.29; Ga 69: -0.57 -1.56 -2.82; O 176: -2.24 -1.68 -2.00; O 91: 0.35 -0.02 -3.43; O 160: 1.07 3.21 0.81; In 44: 1.51 3.00 -1.27; O 168: -2.36 -2.63 0.72; Ga 57: 2.03 -2.40 -1.85; O 148: -1.93 2.47 1.89; O 84: 2.12 -3.02 0.12; Ga 55: 3.74 0.48 -0.12; Ga 63: 2.15 0.42 -3.07; O 158: -3.86 0.00 -0.29; O 145: -2.79 0.81 -2.60; O 146: 3.58 -0.40 1.54; In 35: 2.43 -2.23 2.20", "nuclei": [{"nucleus": "²H of atom 180", "is": "a hydroxyl's H", "neighbours_(and_how_many_O_each_metal_has)": "nearest O at 0.977 and 1.99 Å; its O has In at 2.13 Å (5 O), In at 2.14 Å (6 O)", "C_Q_MHz": {"r²SCAN": 0.259, "LAK": 0.259, "HSE06": 0.26}, "η": {"r²SCAN": 0.07, "LAK": 0.07, "HSE06": 0.07}}, {"nucleus": "¹⁷O of atom 167", "is": "a hydroxyl's O", "neighbours_(and_how_many_O_each_metal_has)": "In at 2.13 Å (5 O), In at 2.14 Å (6 O); H at 0.977 Å", "from_the_defect_Å": 0.98, "in_the_perfect_film": "In at 2.06 Å (4 O), In at 2.06 Å (5 O), In at 2.12 Å (6 O)", "moved_from_there_Å": 0.31, "in_the_perfect_film_in_r²SCAN": {"C_Q_MHz": 5.75, "η": 0.45}, "C_Q_MHz": {"r²SCAN": 7.32, "LAK": 7.15, "HSE06": 7.5}, "η": {"r²SCAN": 0.56, "LAK": 0.63, "HSE06": 0.54}}, {"nucleus": "⁷¹Ga of atom 63", "is": "the most changed metal within 4 Å", "neighbours": "O at 1.89, 1.89, 1.94, 2.04 and 2.04 Å; nearest metal Ga at 3.08 Å", "from_the_defect_Å": 3.77, "in_the_perfect_film": "O at 1.83, 1.86, 1.88 and 1.95 Å; nearest metal Ga at 3.02 Å", "moved_from_there_Å": 0.27, "in_the_perfect_film_in_r²SCAN": {"C_Q_MHz": 27.4, "η": 0.62}, "C_Q_MHz": {"r²SCAN": 20.3, "LAK": 20.3, "HSE06": 21.0}, "η": {"r²SCAN": 0.66, "LAK": 0.66, "HSE06": 0.66}}], "other_atoms_within_4_Å": {"columns": "the atom (and its neighbours), its distance from the defect in Å, C_Q in MHz in the perfect film in r²SCAN, the same here in r²SCAN, LAK and HSE06, and η here in r²SCAN", "rows": ["O 138 (InGa2) 1.99 4.32 2.80 2.57 2.93 0.61", "In 3 (5 O) 2.64 228 224 220 234 0.07", "In 26 (6 O) 2.78 221 -238 -238 -252 0.94", "O 161 (In3) 2.79 4.78 4.66 4.24 4.98 0.61", "In 9 (6 O, was 4 O) 2.80 -165 -191 -189 -200 0.73", "O 174 (In4) 2.92 -1.06 1.46 1.33 1.55 0.08", "O 99 (InGa2) 3.00 5.68 4.97 4.57 5.23 0.84", "Ga 69 (5 O) 3.27 20.5 21.3 21.4 21.9 0.26", "O 176 (InGa2) 3.44 3.79 5.67 5.35 5.87 0.69", "O 91 (In2Ga2, was InGa2) 3.45 4.37 3.24 3.03 3.40 0.53", "O 160 (In2Ga) 3.48 5.08 4.99 4.63 5.27 0.36", "In 44 (6 O) 3.59 176 154 154 162 0.61", "O 168 (In4) 3.60 -1.57 2.80 2.56 3.00 0.36", "Ga 57 (5 O) 3.65 22.6 -16.8 -17.0 -17.3 0.79", "O 148 (In3) 3.66 4.68 3.21 2.94 3.43 0.92", "O 84 (In3Ga, was In2Ga) 3.69 4.85 2.82 2.60 3.01 0.27", "Ga 55 (4 O) 3.77 -15.4 -18.4 -18.5 -19.2 0.36", "O 158 (In3Ga) 3.87 -2.52 -3.33 -3.12 -3.52 0.91", "O 145 (InGa2) 3.90 2.21 2.38 2.23 2.53 0.25", "O 146 (In3Ga) 3.92 -4.19 -3.75 -3.58 -3.85 0.20", "In 35 (6 O) 3.97 -316 -353 -352 -373 0.43"]}, "run_times": ["r²SCAN ground state, with core levels and field gradients, in VASP, 2 runs (180 to 181 atoms): 738 to 745 s each on 16 vCPUs (AMD EPYC).", "LAK ground state, with core levels and field gradients, in VASP (181 atoms): 1,131 s on 16 vCPUs (AMD EPYC).", "HSE06 ground state, with core levels and field gradients, in VASP (181 atoms): 3,080 s on 16 vCPUs (Intel Xeon)."]}